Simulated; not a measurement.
{"fragment": "BCl2", "formula": "BCl2", "face": "Mo(111)", "about": "Part of a network of reactions for the thermal atomic layer deposition of Mo on itself. The slab was cut from the crystal at rev-vdW-DF2's lattice (a = 3.149 Å), and is 9.7 Å thick, with its lowest 50% of atoms held. In rev-vdW-DF2 its surface energy is 8% above that of the lowest face that was tried, (110). In rev-vdW-DF2's tests of this slab with Cl, CO and an adatom, a finer k-mesh than the energies' moved an energy of adsorption by up to 0.03 eV (1.5%), a wider cell (where the site was the same) by 0.010 eV (0.6%), and more held layers by 0.06 eV (3.7%), where the percentages are of those energies' mean size.", "method": "Plane-wave PAW DFT. rev-vdW-DF2 made the structures and vibrations, from starts that learned potentials proposed, and r²SCAN+rVV10, optB88-vdW and RPBE are single points on those structures. optB88-vdW is close kin to rev-vdW-DF2, so their agreement shows little, and RPBE has no dispersion, so it binds large fragments too weakly. A star marks what is adsorbed. Each fragment is alone in its cell on a clean face, where a film that grows is crowded and rough. Energies are electronic, with no zero-point energy unless they say so. The slab is Mo84, with its lowest 42 atoms held, in a cell of 1.20 nm² by 25 Å, with a dipole correction. Its k-mesh is 2×2 shifted for structures and 3×3 shifted for energies, which are extrapolated from a Gaussian smearing of 0.2 eV. Each energy had a search for lower electronic states. rev-vdW-DF2's also tested for a magnet, and the other methods have spin only where it found one. Free molecules and solids were relaxed in rev-vdW-DF2 too, in cells and meshes of their own, and each method has one cutoff for them and the slab. Atoms count as bonded within 1.22 times the sum of their covalent radii plus 0.1 Å, and hollows of different stacking aren't told apart. Wavenumbers are with the slab held still, so by the reduced mass the stretch of a bond to one of its atoms is too low, by up to about half where that atom is much the lighter.", "search": "The learned potential PET-MAD relaxed 112 starts, which were made by docking it at random sites. It then tried 64 changes to the lowest. Another learned potential relaxed 144 more starts. DFT relaxed 3 of the proposed structures.", "known_errors": ["Against 9 binding energies of H, O and small molecules on Ru, Rh and Ir, derived from measurements, the mean absolute error was 0.33 eV (29% of the mean size) in rev-vdW-DF2, 0.49 (43%) in r²SCAN+rVV10, 0.33 (29%) in optB88-vdW and 0.29 (25%) in RPBE. In rev-vdW-DF2, all of them were too strong. RPBE's error is mostly that of NH₃ and two alkanes, which it binds too weakly or not at all. In rev-vdW-DF2, 7 differences between them of over 0.2 eV (0.61 on average) were 25% off, and 100% had the right sign. So rev-vdW-DF2 missed our pass mark (0.2 eV and 25%, with differences under 50% off and 85% right in sign). Trends between faces are barely tested. No measured case had a halogen, a precursor or a large ligand, or was on Mo or a compound.", "A random 75 early fragments were searched again, about three times as hard and from another seed. In rev-vdW-DF2 that found a state over 0.1 eV lower (3% of a mean formation energy) in 6 of them, by at most 0.8 eV. The larger ones among them had had about 50 to 65 starts on PET-MAD, where later ones have 112."], "first_starts_that_became_something_else_on_PET-MAD": {"BCl* + Cl*": 80, "B* + 2 Cl*": 15}, "formation_energy_eV": {"reaction": "2 HCl(g) + BH3(g) → BCl2* + 2.5 H2(g)", "rev-vdW-DF2": -3.33, "r²SCAN+rVV10": -3.5, "optB88-vdW": -3.32, "RPBE": -2.43, "range": "1.07 eV, 34% of their mean size (0.18 eV without RPBE)", "signs": "agree"}, "in_rev-vdW-DF2": {"bonded": "Cl to 1 Mo (×2); B to 3 Mo", "bonds_to_the_slab_Å": {"Cl1–Mo(s)": [2.58], "B2–Mo(s)": [2.15, 2.71, 2.81], "Cl3–Mo(s)": [2.56]}, "own_bonds_Å": {"Cl1–B2": 1.9, "B2–Cl3": 1.88}, "bader_charge_e": -0.79, "bader_charges_e": {"Cl1": -0.66, "B2": 0.54, "Cl3": -0.67}, "work_function_eV": {"clean": 4.27, "with_it": 4.35}, "d_band_centre_of_the_bonded_atoms_when_clean_eV": -0.12, "largest_move_of_a_slab_atom_Å": 0.12, "wavenumbers_cm-1": "31 56 100 161 195 241 282 508 641", "poses_and_their_eV_above_it_on_the_structures_mesh": [["Cl to 1 Mo (×2); B to 3 Mo", 0.0], ["Cl to 1 Mo (×2); B to 2 Mo", 0.0]], "structure_Å": "Cl1 0.00 0.00 2.41; B2 -0.78 1.40 1.38; Cl3 -2.11 2.22 2.42; Mo(s) 0.20 -1.14 0.10; Mo(s) -0.63 1.29 -0.76; Mo(s) -3.14 1.77 0.12; Mo(s) 0.97 3.16 0.05"}, "run_times": ["a search for a fragment's poses with the learned potential PET-MAD (87 atoms): 357 s on 16 vCPUs (AMD EPYC).", "relaxations with a learned potential, and not DFT (87 atoms): 16 s on one shared H100.", "rev-vdW-DF2 relaxation of a slab, 4 runs (84 to 87 atoms): 71 to 509 s each on 16 vCPUs (AMD EPYC, Intel Xeon).", "rev-vdW-DF2 single point on a slab, with a search for lower electronic states, 3 runs (84 to 87 atoms): 55 to 1,285 s each on 16 vCPUs (AMD EPYC, Intel Xeon).", "r²SCAN+rVV10 single point on a slab, with a search for lower electronic states, 2 runs (84 to 87 atoms): 183 to 209 s each on 16 vCPUs (AMD EPYC).", "optB88-vdW single point on a slab, with a search for lower electronic states, 2 runs (84 to 87 atoms): 81 to 105 s each on 16 vCPUs (Intel Xeon).", "RPBE single point on a slab, with a search for lower electronic states, 2 runs (84 to 87 atoms): 65 to 168 s each on 16 vCPUs (AMD EPYC, Intel Xeon).", "rev-vdW-DF2 force constants of an adsorbate by finite differences in the DFT code (87 atoms): 648 s on 16 vCPUs (Intel Xeon)."]}